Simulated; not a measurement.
{"formula": "C", "space_group": "Fd-3m", "property": "the elastic constants, and the bulk, shear and Young's moduli", "method": {"name": "small strains, starting from the crystal as relaxed in revPBE", "program": "our DFT code", "run_in": "revPBE", "as_run": ["Our DFT code strained the relaxed crystal, in revPBE."], "in_general": "The cell is strained slightly along each independent direction, its atoms are relaxed, and the elastic constants are read from the stresses, in the ground state's own method and magnetic order. The moduli are Hill's means for a dense polycrystal at 0 K. They say how a perfect crystal gives at first, and nothing of when it yields or breaks. Our DFT code, VASP or ABINIT gives the forces and stresses, and our own scripts fit the constants to them. Outside our DFT code they also relax the atoms, and they correct VASP's stress for its cutoff."}, "notes": ["Our DFT code strained the relaxed crystal, in revPBE."], "structure": {"origin_choice": 2, "cell": {"a": 3.584}, "sites": [["C", "8a", 0.125, 0.125, 0.125]], "relaxed_in": "revPBE", "starting_structure": "a measured one from the Crystallography Open Database"}, "values": {"bulk_modulus_in_GPa": 423, "shear_modulus_in_GPa": 510, "Young's_modulus_in_GPa": 1090}, "notes_on_the_results": {"notes": ["Elastic constants in GPa (atoms relaxed under strains of about 1%): C₁₁ = 1033, C₁₂ = 117, C₄₄ = 547.", "A polycrystal, by Hill's mean: bulk modulus 423 GPa, shear modulus 510 GPa, Young's modulus 1090 GPa, Poisson's ratio 0.07."]}, "run_times": {"this_calculation": ["Our DFT code, revPBE relaxation in a fixed cell for the elastic constants, 2 runs (2 atoms, 12×12×12 k-mesh, 3 steps): 2 to 5 s each on 4 vCPUs (Intel Xeon)."]}}